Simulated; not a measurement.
{"formula": "Rb2KTiCl6", "space_group": "Immm", "property": "magnetic ordering temperature, exchange couplings and magnons", "method": {"name": "r²SCAN+U+rVV10 (U = 1.4 eV on Ti) fit to collinear orders' energies, with a classical Monte Carlo", "program": "The DFT code and UppASD 6.0.2", "known_error": "On oxides and fluorides with a U it was mostly too low, and came within a quarter of the measured ordering temperature for 7 of 9 in our first test but only 1 of 11 in a second, where it gave 0.1 to 2 times the measured one, and it was far too high for a ferromagnetic iodide."}, "notes": ["These values belong to the calculated collinear order, which may well not be the real one, and another order would have others.", "The couplings are from the energies of collinear orders, with the relaxed crystal held. 12 runs were made, in cells of up to 40 atoms. The k-meshes have 9 to 27 points.", "The model leaves out anisotropy, which can hold a collinear order against a small gain.", "The Curie–Weiss temperature is much rougher than an ordering temperature, and can have the wrong sign where couplings compete.", "A coupling's neighbours are the number of such pairs that an atom of its first site has, on average.", "With the same couplings, quantum spins S would have mean-field and Curie–Weiss temperatures (S + 1)/S times as large as these classical ones.", "With a U the couplings and magnons may still be too strong. Classical spins order too low, which can hide that in the temperature.", "The remaining notes are on the crystal's structure and ground state.", "In our tests on five chlorides and bromides, the gap in r²SCAN with a U was up to 1.5 eV too narrow.", "r²SCAN+U+rVV10 can choose the wrong magnetic order, or give one to a crystal that really has none.", "A U can give moments to a compound with one d electron that really has none, as it does the metal SrVO₃, and VO₂, whose ions really pair.", "With a U, an order of the d orbitals can distort a crystal far more than it really does."], "caution": "Some of these results are doubtful; see the notes after them.", "values": {"curie_temperature_K": null, "mean_field_temperature_K": null, "curie_weiss_temperature_K": -0.51, "model_keeps_the_order": false, "magnon_bandwidth_meV": null, "mean_spins_with_what_they_induce_μB": {"Ti": 1.0}, "chief_couplings": [{"pair": "Ti–Ti", "distance_Å": 7.4, "neighbours": 2, "J_meV": -0.02}, {"pair": "Ti–Ti", "distance_Å": 7.52, "neighbours": 8, "J_meV": -0.01}]}, "structure": {"cell": {"a": 7.402, "b": 7.594, "c": 10.661}, "sites": [["Rb", "4i", 0, 0, 0.2551], ["K", "2b", 0, 0.5, 0.5], ["Ti", "2d", 0.5, 0, 0.5], ["Cl", "4j", 0.5, 0, 0.2713], ["Cl", "8n", 0.2291, 0.2738, 0]], "relaxed_in": "r²SCAN+U+rVV10 (U = 1.4 eV on Ti)", "starting_structure": "a calculated one from the Alexandria database"}, "ground_state": {"method": "r²SCAN+U+rVV10", "program": "dft", "energy_above_hull_meV_per_atom": 21, "magnetic_order": "ferromagnetic", "kind_of_order_is_decided_in_this_method": false}, "notes_on_the_results": {"notes": ["They are fitted to E = −Σ J e·e over pairs of unit vectors, so a positive J favours parallel spins. There are 3 couplings, out to 7.6 Å, which take in those of longer bonds. Of the couplings, 1 is too small to tell from none, and taken as none. The fit misses the energies by 0.00 meV per spin, where those energies span 0.10 meV per spin. One of the orders lies 0.10 meV per spin below the calculated order.", "All of one atom's couplings add up to: Ti −0.13 meV.", "Cooled in UppASD, the model ends in a spiral with a period of about 10 Å, 0.10 meV per spin below this order. In that state the Ti–Ti pairs at 7.40 Å that are parallel in this order have a mean cosine of +0.31, and the Ti–Ti pairs at 7.52 Å that are parallel in this order have a mean cosine of −0.81.", "In a classical Monte Carlo (UppASD) the cooled state orders at 0.17 K, against 0.28 K in mean field. Since that state isn't the collinear order that was calculated, neither of its temperatures is given as a value.", "The remaining notes are on the crystal's structure and ground state.", "The crystal's relaxation began in space group Fm-3m with 10 atoms in the primitive cell, and didn't keep that symmetry.", "The magnetic order is undecided, since the lowest states are too close to rank with confidence. The spins lie 7.4 Å or more apart and hardly couple, so they would be paramagnetic at all but the lowest temperatures.", "The gap depends on the order: in r²SCAN+U+rVV10 and on the same k-points, another state, with opposed spins and no net moment, has a gap that is 0.11 eV wider."]}, "run_times": {"this_property": ["r²SCAN+U+rVV10 single point, 12 runs (spin-polarised): from 8 s (20 atoms, 18 k-points) to 2.0 min (40 atoms, 12 k-points) on 16 vCPUs (Intel Xeon), summing to 5.5 min.", "UppASD, classical Heisenberg Monte Carlo temperature scan with the model's ground state (1 spin and 5 couplings per cell, supercells of some thousands of spins): 31 s on 16 vCPUs (AMD EPYC).", "Together these used 97 vCPU-minutes."]}}